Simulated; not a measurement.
{"step": "Ir(Cp)* → Ir* + (Cp)*", "abbreviations": {"Cp": "cyclopentadienyl, C5H5"}, "face": "Ir(211)", "about": "Part of a network of reactions for the thermal atomic layer deposition of Ir on itself. The slab was cut from the crystal at rev-vdW-DF2's lattice (a = 3.859 Å), and is 8.5 Å thick, with its lowest 50% of atoms held. It has (111) terraces three atoms wide, between (100) steps. In rev-vdW-DF2's tests of this slab with Cl, CO and an adatom, a finer k-mesh than the energies' moved an energy of adsorption by up to 0.008 eV (0.4%), a wider cell (where the site was the same) by 0.009 eV (0.5%), and more held layers by 0.02 eV (1.2%), where the percentages are of those energies' mean size.", "method": "Plane-wave PAW DFT in our DFT code. rev-vdW-DF2 made the structures and vibrations, from starts that learned potentials proposed, and r²SCAN+rVV10, optB88-vdW and RPBE are single points on those structures. optB88-vdW is close kin to rev-vdW-DF2, so their agreement shows little, and RPBE has no dispersion, so it binds large fragments too weakly. A star marks what is adsorbed. Each fragment is alone in its cell on a clean face, where a film that grows is crowded and rough. Energies are electronic, with no zero-point energy unless they say so. The slab is Ir72, with its lowest 36 atoms held, in a cell of 1.09 nm² by 25 Å, with a dipole correction. Its k-mesh is 2×2 shifted for structures and 3×3 shifted for energies, which are extrapolated from a Gaussian smearing of 0.2 eV. Each energy had a search for lower electronic states. rev-vdW-DF2's also tested for a magnet, and the other methods have spin only where it found one. Wavenumbers are with the slab held still, so by the reduced mass the stretch of a bond to one of its atoms is too low, by up to about half where that atom is much the lighter. Reactants and products are each at their lowest found, and apart, from runs that aren't among those timed here. Atoms count as bonded within 1.22 times the sum of their covalent radii plus 0.1 Å, and hollows of different stacking aren't told apart.", "search": "The learned potential PET-MAD began 32 scans, and refined the lowest, which it also tried at 24 other places. Another learned potential climbed from 32 copies of the lowest tops. DFT tried 2 of the lowest paths, and a lower one may exist. Moves between sites and conformers are taken to be faster than the step. One calculator jumped between all these structures, which is the likely cause of any warning on its trajectory's energy.", "known_errors": ["Against 15 barriers of small molecules on Ru, Rh, Ir and NiAl, derived from measurements (three are those of functionals that match molecular beams, one of them RPBE), the mean absolute error was 0.41 eV (46% of the mean size) in rev-vdW-DF2, 0.50 (55%) in r²SCAN+rVV10, 0.35 (39%) in optB88-vdW and 0.16 (18%) in RPBE. On average rev-vdW-DF2 put the 7 from the gas 0.56 eV (77%) too low, the 5 splittings on the surface 0.29 eV (31%) too low and the 3 recombinations 0.28 eV (22%) too high. In rev-vdW-DF2, 29 differences between them of over 0.2 eV (0.87 on average) were 58% off, and 86% had the right sign. So rev-vdW-DF2 missed our pass mark (0.2 eV and 25%, with differences under 50% off and 85% right in sign). RPBE met it. Trends between faces are barely tested. No measured case had a halogen, a precursor or a large ligand, or was on Mo or a silicide.", "In all 26 whole reactions that were checked against tabulated enthalpies (of metal halides, carbonyls and RuO₄), all four methods put the way from the gaseous precursor to the film too far uphill, by a mean 1.6 to 1.9 eV a molecule (47% to 57% of the mean size). Their spread doesn't show this error, and how it's shared among the steps is unknown.", "A random 162 steps were searched again on PET-MAD alone, about three times as hard and from another seed. In rev-vdW-DF2 its top was over 0.1 eV lower (about 14% of a typical barrier) in 24, and that much higher in 11. Only 10 of the lower ones were converged saddles that lead to the products, and those were at most 0.5 eV lower.", "As a test of the program alone, VASP made r²SCAN+rVV10 single points on the same structures for 1099 steps of smaller fragments without spin. Its barriers differed from our DFT code's by a mean 0.004 eV (0.6% of their mean size), and by at most 0.03."], "outcome": "On the lowest proposed path DFT found no saddle, and its products relaxed straight back to the reactants. The path may rise further, so the barrier is a lower bound for it. The top is no stationary point: DFT relaxed it with its reacting coordinates held where PET-MAD's path was highest, and with springs on any other bond within the adsorbate that was about to part.", "top_above_the_reactants_eV": {"rev-vdW-DF2": 0.61, "r²SCAN+rVV10": 0.65, "optB88-vdW": 0.54, "RPBE": 0.66, "range": "0.12 eV, 20% of their mean size (0.11 eV without RPBE)"}, "reaction_energy_eV": {"rev-vdW-DF2": -0.03, "r²SCAN+rVV10": -0.06, "optB88-vdW": -0.01, "RPBE": 0.07, "range": "0.13 eV, of values near zero (0.05 eV without RPBE)", "signs": "differ, but only by RPBE's"}, "rates": {"about": "By transition-state theory, at kT/h over the highest in free energy of the top and the two sides, with no tunnelling, diffusion or count of equivalent paths. Where two fragments meet, a constant is per site, and is to be multiplied by both coverages. The adsorbate's atoms vibrate harmonically on a rigid slab, with imaginary modes and those under 50 cm⁻¹ raised to that, which understates the entropy of what is loosely bound.", "°C": [200, 300, 400], "forward": {"rev-vdW-DF2_zero_point_change_to_the_top_eV": -0.05, "rev-vdW-DF2_prefactor_over_the_top_at_300_°C_per_s": "7.4e+12", "log10_rate_constant_per_s": {"rev-vdW-DF2": [6.9, 8.0, 8.7], "r²SCAN+rVV10": [6.4, 7.6, 8.4], "optB88-vdW": [7.6, 8.5, 9.2], "RPBE": [6.3, 7.5, 8.3], "range": [1.3, 1.0, 0.9], "range_without_RPBE": [1.2, 0.9, 0.8]}}, "backward": {"rev-vdW-DF2_zero_point_change_to_the_top_eV": -0.06, "rev-vdW-DF2_prefactor_over_the_top_at_300_°C_per_s": "1.4e+13", "log10_rate_constant_per_s": {"rev-vdW-DF2": [6.9, 8.0, 8.8], "r²SCAN+rVV10": [6.1, 7.4, 8.3], "optB88-vdW": [7.8, 8.8, 9.5], "RPBE": [7.4, 8.4, 9.2], "range": [1.7, 1.4, 1.2], "range_without_RPBE": [1.7, 1.4, 1.2]}}}, "in_rev-vdW-DF2": {"apart": {"Ir(Cp)*": "Ir to 5 Ir; C to 1 Ir (×3)", "Ir*": "Ir to 5 Ir", "(Cp)*": "C to 1 Ir (×5)"}, "along_the_path": {"before": {"eV_against_the_top_on_the_structures_mesh": -0.01, "parting_Ir1–C2_Å": 2.58, "bonded": "Ir to 5 Ir; C to 1 Ir (×5)"}, "top": {"eV_against_the_top_on_the_structures_mesh": 0.0, "parting_Ir1–C2_Å": 2.42, "bonded": "Ir to 5 Ir; C to 1 Ir (×3)"}}, "at_the_top": {"bonds_to_the_slab_Å": {"Ir1–Ir(s)": [2.55, 2.56, 2.64, 2.66, 2.7], "C6–Ir(s)": [2.26], "C8–Ir(s)": [2.18], "C10–Ir(s)": [2.16]}, "own_bonds_Å": {"Ir1–C2": 2.42, "C2–C4": 1.4, "C4–C6": 1.45, "C6–C8": 1.45, "C2–C10": 1.48, "C8–C10": 1.49}, "bader_charge_e": -0.11, "bader_charges_e": {"Ir1": -0.01, "C2": -0.12, "C4": -0.01, "C6": -0.09, "C8": -0.1, "C10": -0.09}, "work_function_eV": {"clean": 5.53, "with_it": 4.7}, "d_band_centre_of_the_bonded_atoms_when_clean_eV": -2.07, "largest_move_of_a_slab_atom_Å": 0.13, "wavenumbers_cm-1": "73 86 100 112 141 145 179 284 367 553 591 611 741 767 784 813 845 867 912 947 1003 1027 1036 1214 1250 1304 1325 1400 2837 3054 3085 3097 3116", "structure_Å": "Ir1 0.00 0.00 0.75; C2 -1.74 0.53 2.35; H3 -0.75 0.33 2.83; C4 -2.30 1.80 2.23; H5 -1.75 2.74 2.26; C6 -3.73 1.69 2.09; H7 -4.40 2.51 2.33; C8 -4.08 0.28 2.14; H9 -5.00 -0.12 2.55; C10 -2.80 -0.48 2.18; H11 -2.75 -1.43 2.72; Ir(s) -0.97 0.97 -1.40; Ir(s) 1.21 -0.79 -1.36; Ir(s) 1.49 1.78 -0.63; Ir(s) -0.25 -2.53 0.03; Ir(s) -2.41 -0.89 0.09; Ir(s) -4.48 0.94 0.10"}}, "run_times": ["a search for a fragment's poses with the learned potential PET-MAD (83 atoms): 585 s on 16 vCPUs (AMD EPYC).", "a search for a step's saddles with the learned potential PET-MAD (83 atoms): 2,060 s on 16 vCPUs (Intel Xeon).", "rev-vdW-DF2 search for a saddle and its ends in our DFT code, with the learned potential PET-MAD choosing the steps, 2 runs (83 atoms): 1,045 to 1,776 s each on 16 vCPUs (AMD EPYC, Intel Xeon).", "rev-vdW-DF2 relaxation of a slab in our DFT code (72 atoms): 37 s on 16 vCPUs (AMD EPYC).", "rev-vdW-DF2 single point on a slab in our DFT code, with a search for lower electronic states, 3 runs (72 to 83 atoms): 23 to 572 s each on 16 vCPUs (AMD EPYC, Intel Xeon).", "r²SCAN+rVV10 single point on a slab in our DFT code, with a search for lower electronic states, 2 runs (72 to 83 atoms): 120 to 217 s each on 16 vCPUs (AMD EPYC).", "optB88-vdW single point on a slab in our DFT code, with a search for lower electronic states, 2 runs (72 to 83 atoms): 48 to 244 s each on 16 vCPUs (AMD EPYC, Intel Xeon).", "RPBE single point on a slab in our DFT code, with a search for lower electronic states, 2 runs (72 to 83 atoms): 37 to 121 s each on 16 vCPUs (AMD EPYC, Intel Xeon).", "searches for saddles and their ends with a learned potential, and not DFT (83 atoms): 34 s on one shared H100.", "rev-vdW-DF2 force constants of an adsorbate by finite differences in our DFT code, 2 runs (83 atoms): 676 to 816 s each on 16 vCPUs (AMD EPYC)."]}